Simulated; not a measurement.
{"material": "amorphous SiO₂/largely crystalline HfO₂ with an oxide layer of 75% Dy and 25% Sm", "family": "dipole layers between amorphous silica and largely crystalline hafnia", "design": {"dopant": "Dy", "codopant": "Sm", "share": 25}, "added_cations_1e14_per_cm2": {"Dy": 5.44, "Sm": 1.81}, "method": "Learned potentials made this structure. NEP89 quenched the two films, and PET-MAD relaxed them, and then, with every mass set to 25 u, melted the middle of the stack at 5000 K, held it at 3200 K for 4.5 ps, cooled it to 1400 K in 9 ps and then to 100 K, and relaxed it. r²SCAN in our DFT code at 500 eV (PAW, Γ point, dipole correction) then relaxed it for up to 12 steps, towards 0.12 eV/Å. Atoms tagged 0 stayed where the potentials put them, and those tagged 2 moved as one body. The undoped stacks' and crystalline oxides' values were calculated beforehand in our DFT code, with the same PAW files. A threshold shift is the vacuum step of a blank, which is the same stack with a layer of HfO₂, less this stack's. The learned potential is poor for open 4f shells, so it melted Y in place of Dy, and only the DFT relaxation tells the two apart. There Dy is trivalent, with its 4f electrons held in the core, so their levels are left out of the gap. The learned potential is poor for open 4f shells, so it melted Y in place of Sm, and only the DFT relaxation tells the two apart. There Sm is trivalent, with its 4f electrons held in the core, so their levels are left out of the gap.", "check_against_measurements": "This method missed its check: for six elements, differences between mean shifts were 0.32 V off, where 0.25 was allowed and predicting no change gives 0.44. That supports a large change's direction, and not its size. The other quantities are unchecked. Measured with Dy alone, in other stacks: about −0.25 V from a 1 nm cap, of which an unknown share reached the interface (Van Elshocht et al., Journal of Vacuum Science and Technology B 27, 209, 2009). No measured shift was compared for Sm.", "limits": "There is no silicon channel, gate metal or fixed charge, and the layer was put at the interface by hand. The potentials have no explicit long-range electrostatics. PET-MAD's energies favour large dipoles more than r²SCAN's do, so it probably exaggerates differences between layers. The slab's free faces can set its gap. The melt's height is fixed by an assumed volume for each oxide, which the added thickness mostly repeats.", "note": "This is one small glass. Its step scatters from glass to glass by 0.6 to 1.2 V, depending on the layer, so only the mean of many is a prediction. A state's shares are as our DFT code divides it among the atoms, and another division would give other shares.", "caution": "Some of these results are doubtful; see the notes after them.", "zero_of_the_shifts": "The blank only adds HfO₂ to HfO₂, which should shift nothing, yet its vacuum step lies 0.26 ± 0.05 V from that of the stack with no layer, for an unknown cause. So the zero of these shifts is unsure by about that much, and those from the blank were mostly more negative than the measured ones.", "threshold_shift_of_all_cells_V": {"mean": -0.396, "standard_error": 0.062, "cells": 128, "mean_from_the_stack_with_no_layer": -0.131}, "r2SCAN": {"vacuum_step_hafnia_less_silica_eV": -1.379, "slab_gap_eV": 4.066, "highest_filled_state_shares": {"Si": 0.0, "O": 0.95, "Hf": 0.02, "Dy": 0.02, "Sm": 0.01}, "lowest_empty_state_shares": {"Si": 0.0, "O": 0.43, "Hf": 0.55, "Dy": 0.01, "Sm": 0.0}, "threshold_shift_V": -0.473, "largest_force_left_eV_per_angstrom": 0.076, "dopants": {"Dy": {"effective_coordination_number": 4.71, "oxygen_bond_angstrom": 2.238, "share_of_its_oxygens_on_Si": 0.26, "share_of_its_oxygens_on_Hf": 0.53}, "Sm": {"effective_coordination_number": 4.87, "oxygen_bond_angstrom": 2.34, "share_of_its_oxygens_on_Si": 0.42, "share_of_its_oxygens_on_Hf": 0.33}}, "Si_O_Si_bridges": 45, "oxygens_on_one_Si": 6, "O_O_bonds": 0}, "structure_from_the_learned_potentials": {"cell_angstrom": [10.5, 10.5, 29.0], "elements": "Si Si Si O O O O O Si O O O O O O O O O Si O Si O O O Si O O O O O Si O Si O O Si Si O Si Si Si O O O Si O O O Si O O Si O Si Si O O O O O O O O Si O O O Si Si O Si Si Hf O O Hf Hf O Hf O O O O O O Hf O Hf O Hf Hf O O Hf Hf O O O O Hf O O Hf O O O O Hf Hf Hf O Hf O O O O O Hf O O O O O Hf O Hf Hf O Hf O O O Hf O Hf O O O O O Hf O O O Dy Dy O O O O O O Sm O Dy O O O Dy Dy O O Dy Sm", "tags": "10100011001001011011010010101011010110001111011001101101000110010101100012212221222112122222121212221112112111221111212111212122111122222121112111111111111111111111", "positions_angstrom": [[5.717, 9.438, 10.713], [5.356, 6.507, 5.742], [5.506, 1.622, 9.08], [4.18, 5.397, 5.581], [1.628, 4.806, 5.509], [1.114, 8.47, 7.676], [4.87, 2.588, 10.21], [7.152, 3.734, 10.622], [8.049, 5.33, 5.954], [6.78, 2.412, 8.406], [7.984, 0.265, 13.981], [6.089, 2.103, 5.89], [2.906, 4.525, 7.805], [1.007, 7.789, 10.841], [0.042, 10.028, 5.877], [9.592, 3.754, 11.581], [4.407, 9.607, 11.668], [6.75, 5.894, 5.148], [3.41, 5.496, 8.995], [6.961, 9.343, 11.768], [1.043, 8.726, 6.084], [5.482, 8.178, 9.681], [2.514, 9.02, 5.524], [9.442, 9.755, 8.21], [0.264, 1.282, 9.544], [4.476, 9.098, 7.428], [5.94, 0.246, 9.797], [7.927, 3.803, 6.462], [0.826, 1.023, 14.321], [8.487, 1.21, 6.659], [8.718, 3.528, 10.249], [1.273, 1.835, 10.652], [0.017, 8.71, 8.834], [1.214, 1.105, 18.592], [3.513, 2.834, 5.868], [9.575, 7.209, 13.835], [10.328, 4.68, 12.663], [0.571, 7.324, 5.423], [4.574, 1.642, 6.241], [4.758, 7.742, 8.262], [5.536, 4.04, 10.618], [10.199, 9.215, 15.753], [9.523, 9.789, 12.005], [5.122, 4.55, 12.06], [0.358, 5.767, 5.862], [9.279, 2.062, 9.73], [0.457, 9.956, 9.966], [5.62, 6.753, 7.324], [9.351, 6.058, 8.388], [2.482, 5.598, 10.304], [9.059, 4.789, 9.307], [4.083, 9.208, 5.847], [4.918, 5.071, 9.48], [1.956, 6.591, 11.462], [9.804, 0.37, 7.081], [9.631, 7.41, 9.214], [4.896, 7.964, 5.123], [0.142, 5.61, 7.483], [4.504, 1.344, 7.846], [8.272, 8.197, 13.772], [3.061, 7.434, 12.345], [0.369, 1.413, 7.786], [4.37, 0.25, 5.423], [3.252, 9.043, 12.654], [9.456, 5.36, 5.127], [1.865, 9.873, 12.254], [3.315, 7.041, 8.428], [0.484, 9.064, 11.816], [8.143, 9.58, 12.871], [8.207, 6.273, 7.274], [3.06, 4.377, 6.182], [7.349, 2.369, 6.87], [2.705, 7.68, 18.526], [9.803, 5.177, 23.821], [6.306, 7.984, 23.876], [8.143, 0.108, 19.687], [1.056, 9.135, 23.446], [9.805, 10.427, 23.822], [8.054, 3.885, 23.45], [3.092, 1.097, 16.444], [1.055, 7.665, 22.055], [1.053, 5.141, 21.863], [2.804, 5.178, 23.817], [1.039, 8.95, 18.111], [7.937, 2.539, 18.909], [2.805, 1.302, 22.347], [4.096, 2.201, 13.887], [8.057, 9.134, 23.45], [6.302, 2.735, 23.877], [6.304, 1.298, 22.352], [1.054, 3.885, 23.445], [8.052, 2.414, 22.064], [6.038, 3.781, 19.93], [2.806, 6.551, 22.347], [7.982, 4.437, 19.881], [4.563, 10.391, 21.864], [4.344, 8.849, 18.035], [2.806, 7.988, 23.872], [4.56, 5.142, 21.865], [4.555, 3.885, 23.447], [6.769, 9.059, 19.414], [6.317, 1.205, 16.846], [1.083, 4.898, 19.613], [8.055, 7.664, 22.061], [6.491, 6.353, 20.221], [0.341, 3.554, 13.697], [8.054, 5.138, 21.867], [4.45, 5.01, 19.568], [8.095, 7.417, 19.372], [2.765, 2.375, 18.009], [4.557, 7.666, 22.059], [9.802, 1.299, 22.35], [1.133, 3.572, 17.899], [8.645, 7.902, 17.483], [4.19, 6.267, 18.035], [2.822, 3.783, 19.787], [8.054, 10.389, 21.867], [0.072, 7.598, 16.874], [6.304, 5.175, 23.824], [9.857, 1.076, 20.282], [2.361, 7.795, 16.352], [1.015, 6.33, 18.219], [1.053, 10.39, 21.863], [0.767, 10.019, 19.762], [9.808, 7.987, 23.873], [4.741, 9.864, 19.695], [4.558, 9.135, 23.448], [1.052, 2.414, 22.056], [9.944, 2.317, 18.258], [5.958, 5.673, 15.446], [6.292, 0.923, 20.191], [9.934, 3.733, 19.799], [6.306, 6.549, 22.351], [4.555, 2.416, 22.058], [9.804, 6.55, 22.349], [6.305, 10.425, 23.826], [2.806, 10.428, 23.816], [4.518, 3.5, 17.835], [2.803, 2.737, 23.871], [2.786, 6.361, 20.209], [5.908, 2.203, 18.529], [2.751, 9.244, 20.028], [9.805, 2.737, 23.874], [7.963, 5.469, 18.201], [1.71, 10.016, 15.666], [4.735, 7.442, 16.155], [7.546, 3.497, 14.436], [9.312, 3.034, 16.485], [9.235, 5.841, 13.007], [9.724, 6.512, 15.321], [1.188, 5.498, 12.355], [5.984, 9.117, 15.666], [7.997, 9.712, 16.219], [9.565, 6.277, 20.246], [8.031, 4.995, 16.013], [4.113, 1.148, 19.067], [9.447, 9.011, 19.925], [3.499, 9.45, 14.203], [9.333, 2.142, 14.531], [5.503, 3.975, 14.033], [8.978, 0.404, 17.856], [0.326, 8.03, 13.208], [4.9, 0.582, 15.283], [1.999, 1.979, 12.861]]}, "structure_after_r2SCAN": {"cell_angstrom": [10.5, 10.5, 29.0], "elements": "Si Si Si O O O O O Si O O O O O O O O O Si O Si O O O Si O O O O O Si O Si O O Si Si O Si Si Si O O O Si O O O Si O O Si O Si Si O O O O O O O O Si O O O Si Si O Si Si Hf O O Hf Hf O Hf O O O O O O Hf O Hf O Hf Hf O O Hf Hf O O O O Hf O O Hf O O O O Hf Hf Hf O Hf O O O O O Hf O O O O O Hf O Hf Hf O Hf O O O Hf O Hf O O O O O Hf O O O Dy Dy O O O O O O Sm O Dy O O O Dy Dy O O Dy Sm", "tags": "10100011001001011011010010101011010110001111011001101101000110010101100012212221222112122222121212221112112111221111212111212122111122222121112111111111111111111111", "positions_angstrom": [[5.659, 9.421, 10.69], [5.356, 6.507, 5.742], [5.497, 1.628, 9.076], [4.18, 5.397, 5.581], [1.628, 4.806, 5.509], [1.114, 8.47, 7.676], [4.866, 2.607, 10.19], [7.153, 3.734, 10.607], [8.049, 5.33, 5.954], [6.78, 2.412, 8.406], [7.88, 0.177, 13.856], [6.089, 2.103, 5.89], [2.906, 4.525, 7.805], [0.993, 7.726, 10.762], [0.042, 10.028, 5.877], [9.612, 3.599, 11.544], [4.38, 9.556, 11.697], [6.75, 5.894, 5.148], [3.426, 5.492, 8.978], [6.94, 9.284, 11.653], [1.043, 8.726, 6.084], [5.449, 8.158, 9.68], [2.514, 9.02, 5.524], [9.442, 9.755, 8.21], [0.236, 1.266, 9.505], [4.476, 9.098, 7.428], [5.872, 0.244, 9.801], [7.927, 3.803, 6.462], [0.594, 0.902, 14.235], [8.487, 1.21, 6.659], [8.709, 3.492, 10.213], [1.267, 1.823, 10.565], [0.017, 8.71, 8.834], [0.952, 0.883, 18.43], [3.513, 2.834, 5.868], [9.486, 7.117, 13.625], [10.276, 4.624, 12.592], [0.571, 7.324, 5.423], [4.574, 1.642, 6.241], [4.758, 7.742, 8.262], [5.539, 4.054, 10.586], [9.988, 8.949, 15.54], [9.484, 9.732, 11.912], [5.07, 4.564, 12.007], [0.358, 5.767, 5.862], [9.238, 2.014, 9.679], [0.459, 9.926, 9.958], [5.62, 6.753, 7.324], [9.351, 6.058, 8.388], [2.47, 5.531, 10.262], [9.079, 4.78, 9.313], [4.083, 9.208, 5.847], [4.942, 5.081, 9.436], [1.912, 6.511, 11.407], [9.804, 0.37, 7.081], [9.602, 7.422, 9.195], [4.896, 7.964, 5.123], [0.142, 5.61, 7.483], [4.504, 1.344, 7.846], [8.183, 8.1, 13.603], [3.02, 7.354, 12.275], [0.369, 1.413, 7.786], [4.37, 0.25, 5.423], [3.179, 8.954, 12.597], [9.456, 5.36, 5.127], [1.822, 9.812, 12.181], [3.315, 7.041, 8.428], [0.446, 9.012, 11.725], [8.098, 9.514, 12.751], [8.207, 6.273, 7.274], [3.06, 4.377, 6.182], [7.349, 2.369, 6.87], [2.434, 7.428, 18.329], [9.484, 4.902, 23.592], [5.987, 7.709, 23.648], [7.837, -0.144, 19.458], [0.737, 8.86, 23.217], [9.486, 10.152, 23.594], [7.734, 3.609, 23.222], [2.829, 0.919, 16.27], [0.736, 7.39, 21.826], [0.734, 4.866, 21.634], [2.484, 4.902, 23.588], [0.798, 8.736, 17.856], [7.649, 2.223, 18.769], [2.486, 1.026, 22.118], [3.981, 2.057, 13.793], [7.737, 8.859, 23.221], [5.982, 2.459, 23.649], [5.984, 1.023, 22.123], [0.735, 3.61, 23.216], [7.733, 2.138, 21.835], [5.741, 3.518, 19.768], [2.486, 6.276, 22.118], [7.701, 4.137, 19.702], [4.244, 10.115, 21.636], [4.007, 8.667, 17.757], [2.486, 7.712, 23.644], [4.241, 4.866, 21.636], [4.236, 3.61, 23.219], [6.488, 8.811, 19.065], [6.068, 0.921, 16.747], [0.797, 4.641, 19.408], [7.736, 7.389, 21.832], [6.148, 6.113, 19.994], [0.184, 3.568, 13.739], [7.734, 4.863, 21.638], [4.193, 4.789, 19.343], [7.791, 7.133, 19.103], [2.478, 2.17, 17.83], [4.238, 7.39, 21.83], [9.483, 1.024, 22.121], [0.841, 3.347, 17.696], [8.417, 7.478, 17.2], [3.934, 6.075, 17.818], [2.543, 3.545, 19.58], [7.735, 10.114, 21.639], [-0.08, 7.323, 16.608], [5.985, 4.9, 23.595], [9.557, 0.795, 20.072], [2.048, 7.494, 16.113], [0.739, 6.101, 18.047], [0.734, 10.115, 21.634], [0.454, 9.754, 19.525], [9.488, 7.711, 23.644], [4.434, 9.625, 19.449], [4.239, 8.86, 23.219], [0.733, 2.139, 21.827], [9.661, 2.07, 18.082], [5.734, 5.543, 15.32], [5.976, 0.635, 19.984], [9.656, 3.458, 19.619], [5.987, 6.273, 22.122], [4.236, 2.14, 21.829], [9.485, 6.275, 22.12], [5.986, 10.15, 23.597], [2.487, 10.152, 23.587], [4.247, 3.286, 17.641], [2.483, 2.462, 23.642], [2.503, 6.103, 19.985], [5.611, 1.974, 18.373], [2.464, 8.975, 19.813], [9.486, 2.461, 23.646], [7.599, 5.155, 18.033], [1.455, 9.826, 15.513], [4.412, 7.271, 15.899], [7.379, 3.456, 14.275], [9.003, 2.882, 16.364], [9.194, 5.843, 12.65], [9.587, 6.276, 15.032], [1.184, 5.389, 12.308], [5.7, 8.903, 15.414], [7.758, 9.453, 16.024], [9.233, 5.991, 20.015], [7.815, 4.941, 15.865], [3.806, 0.921, 18.885], [9.136, 8.734, 19.651], [3.301, 9.266, 14.177], [9.133, 2.087, 14.393], [5.331, 3.857, 13.949], [8.789, 0.16, 17.669], [0.275, 7.965, 13.1], [4.656, 0.401, 15.175], [1.874, 1.941, 12.81]]}, "notes_on_the_results": {"known_limit": "Where our DFT code holds a lanthanide's 4f shell in the core, it uses pslibrary's PAW files with an added f projector. That projector was set by agreement with VASP, so a repeat in VASP isn't wholly independent. "}, "run_times": ["melt and quench of 2 cells with the learned potential PET-MAD, 64 runs (164 atoms): 2,102 to 5,793 s each on 4 vCPUs (AMD EPYC, Intel Xeon).", "r²SCAN relaxation in our DFT code, 128 runs (164 atoms): 162 to 1,256 s each on 16 vCPUs (AMD EPYC, Intel Xeon).", "HSE06 single point in our DFT code, 4 runs (164 atoms): 432 to 1,277 s each on 16 vCPUs (AMD EPYC, Intel Xeon)."]}